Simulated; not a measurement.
{"formula": "Bi4Mn6O19", "space_group": "I23", "property": "orbital make-up of the electronic states", "method": {"name": "r²SCAN+U (U = 1.7 eV on Mn), with Löwdin's projections of the states", "program": "our DFT code", "known_error": "In our tests on eleven compounds of Cr to Ni, VASP's U, which acts on other orbitals than our DFT code's, gave the d states 1 to 9 points more of the valence edge, in one made the lowest empty state another band's, and moved the d states' centre up by up to 0.4 eV and the anion's p down by up to 0.6 in the five where those were compared, while another choice of orbitals often changes a share by 10 to 60% of itself."}, "notes": ["Our DFT code projects the states on free atoms' orbitals, made orthogonal by Löwdin's method, and our own script averages over energy, so counts and shares are approximate.", "A shell's centre is the mean energy of the middle 80% of its filled states, over all its element's atoms, and its marks are the means around their 10% and 90% points. Its count includes its share of the bonds, so a formally empty shell has one too.", "What a shell has below the lowest energy that is counted, as in the 2s bands of N, O and F, is left out, so its count can be short.", "Energies are from the Fermi level, and states are counted down to −12 eV, or −17 for Bi 6s. A shell may have gaps between its marks, so its centre is a mean and needn't be a level. Weight in a distant band can pull a mark far out, and the centre too.", "The U lowers the filled states of the shell that it acts on and raises the empty ones, so these figures depend on its size.", "Densities of states are of both spins, and are converged to about 5%, except beside narrow peaks and in dips. Those at the Fermi level are averaged over about 0.1 eV, so beside a steep edge they take in its tail.", "The rest of the states lies in shells that aren't named, such as most elements' outer s, or in no orbital, as between the atoms. Most metals' empty p shells aren't projected on, so their neighbours' counts and shares take in part of that weight.", "These states are calculated without spin–orbit coupling, which would split Bi 6p.", "The remaining notes are on the crystal's structure and ground state.", "r²SCAN+U can choose the wrong magnetic order, or give one to a crystal that really has none."], "caution": "The crystal's structure or ground state is in some doubt; see the notes after the results.", "values": {"filled_shells": {"Bi 6s": {"electrons_per_atom": 1.8, "centre_eV": -8.66, "lower_mark_eV": -10.0, "upper_mark_eV": -1.9}, "Bi 6p": {"electrons_per_atom": 1.2, "centre_eV": -3.79, "lower_mark_eV": -6.0, "upper_mark_eV": -1.6}, "Mn 3d": {"electrons_per_atom": 4.8, "centre_eV": -4.05, "lower_mark_eV": -6.2, "upper_mark_eV": -1.5}, "O 2p": {"electrons_per_atom": 4.9, "centre_eV": -2.91, "lower_mark_eV": -5.7, "upper_mark_eV": -0.8}}, "states_at_the_fermi_level_per_eV_per_atom": 0.36, "mean_states_per_eV_per_atom_in_ranges_from_the_fermi_level": {"−1.5 to 0 eV": 0.65, "−0.3 to 0 eV": 0.27, "0 to 0.3 eV": 0.22, "0 to 1.5 eV": 0.045}, "shares_at_the_fermi_level_percent": {"O 2p": 74, "Mn 3d": 12, "Bi 6s": 11, "Bi 6p": 1, "the rest": 2}, "states_at_the_fermi_level_per_eV_per_atom_of_its_element": {"Bi 6s": 0.28, "Bi 6p": 0.029, "Mn 3d": 0.21, "O 2p": 0.4}}, "structure": {"cell": {"a": 8.655}, "sites": [["Bi", "8c", 0.1642, 0.1642, 0.1642], ["Mn", "12e", 0.1597, 0.5, 0], ["O", "2a", 0, 0, 0], ["O", "12d", 0.3513, 0, 0], ["O", "24f", 0.0317, 0.2862, 0.6732]], "relaxed_in": "r²SCAN+U (U = 1.7 eV on Mn)", "starting_structure": "a calculated one from the Alexandria database"}, "ground_state": {"method": "r²SCAN+U", "program": "our DFT code", "energy_above_hull_meV_per_atom": 72, "magnetic_order": "ferromagnetic"}, "notes_on_the_results": {"notes": ["Within 1.5 eV of the Fermi level the density of states, per eV and atom and averaged over about 0.1 eV, is highest (0.98) at −1.40 eV. Within 1.5 eV of the Fermi level it is lowest (0.000) at +1.15 eV.", "The remaining notes are on the crystal's structure and ground state.", "The electrons with a U may settle in several states, and this is the lowest that a search found in this cell.", "The ground state's Fermi level lies about 0.2 eV below a gap of about 1.9 eV, with 2 holes between them for every 29 atoms.", "The crystal comes out as a metal with its U, which suits insulators: a U favours moments, and an order of charges or orbitals that would open a gap can be missed."]}, "run_times": {"this_property": ["Our DFT code, r²SCAN+U single point with density of states (29 atoms, 6×6×6 k-mesh, 11×11×11 k-mesh for the density of states, spin-polarised): 2.6 min on 16 vCPUs (AMD EPYC)."]}}